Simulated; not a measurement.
{"formula": "CuNi2S4", "space_group": "Cmmm", "property": "relaxed structure and formation energy", "method": {"name": "r²SCAN", "program": "dft", "known_error": "On magnetic metals in our tests, it missed measured formation enthalpies by 0.08 eV per atom and volumes by 2% on average. Its competing phases and elements may have used any of our builds. Put on one zero, their energies agreed within 0.13 meV per atom in nine of ten, but about one magnetic run in fifty ended in another state."}, "notes": ["A learned potential took the relaxation's first steps, and DFT finished it. No distortion of lower symmetry was looked for, except any that an order of spins or orbitals brings, so the crystal may be unstable against one.", "The hull is built from a list of measured and predicted phases of these elements, in the same method. Most of those were relaxed by a learned potential and then loosely by DFT, which in a few left the potential's cell as it was.", "In our tests the cohesive energies of 22 transition metals missed by 0.4 eV per atom on average, and a compound carries its elements' errors in proportion.", "The states at the Fermi level are averaged over about 0.1 eV.", "A label such as Ni1 counts that element's sites, in the structure's order.", "The formation energy is relative to fcc Cu, ferromagnetic fcc Ni and orthorhombic S₈.", "Without a U, r²SCAN can turn an insulating sulfide or selenide with moments into a metal, as r²SCAN did GaV₄S₈ in our tests, though most such metals had no gap in HSE06 either."], "caution": "Some of these results are doubtful; see the notes after them.", "values": {"formation_energy_eV_per_atom": -0.41, "energy_above_hull_meV_per_atom": 21, "cohesive_energy_eV_per_atom": 3.98, "band_gap_eV": 0.0, "states_at_fermi_level_per_eV_per_atom": 0.27, "unenhanced_sommerfeld_coefficient_mJ_per_K2_per_mol_of_atoms": 0.64, "density_g_per_cm3": 4.71, "volume_Å3_per_atom": 15.57, "magnetic_order": "antiferromagnetic", "kind_of_order_is_decided_in_this_method": true, "net_moment_μB_per_formula_unit": 0.0, "dimensions_of_bonding": 3, "is_polar": false, "nearest_neighbours_Å": {"Cu–S": 2.23, "Ni–S": 2.23}, "neighbours": {"Cu": "4 S (2 at 2.23 and 2 at 2.28 Å) and 1 Cu at 2.88 Å [CuS₄ tetrahedron, angles 102 to 113°]", "Ni1": "6 S (4 at 2.23 and 2 at 2.47 Å) [NiS₆ octahedron, uneven bonds, angles 83 to 97°]", "Ni2": "6 S (2 at 2.26, 2 at 2.27 and 2 at 2.29 Å) [NiS₆ octahedron, angles 84 to 95°]", "S1": "2 Cu at 2.28 Å and 2 Ni at 2.29 Å", "S2": "4 Ni (2 at 2.26 and 2 at 2.47 Å)", "S3": "1 Cu at 2.23 Å and 3 Ni (2 at 2.23 and 1 at 2.27 Å)"}, "shortest_distances_of_other_pairs_Å": {"Ni–Ni": 3.29, "Cu–Ni": 3.88}, "lowest_mixture_of_other_formulas": [{"formula": "CuNi5S8", "space_group": "F-43m", "share_of_atoms": 0.667, "formation_energy_eV_per_atom": -0.454, "structure_is_from": "Alexandria"}, {"formula": "CuS", "space_group": "R-3m", "share_of_atoms": 0.191, "formation_energy_eV_per_atom": -0.293, "structure_is_from": "our own calculations"}, {"formula": "NiS2", "space_group": "Pa-3", "share_of_atoms": 0.143, "formation_energy_eV_per_atom": -0.429, "structure_is_from": "the Materials Project"}], "energy_above_that_mixture_meV_per_atom": 10}, "measured": ["Measured on CuNi2S4 (fletcherite, Fd-3m): density 4.76 g/cm³."], "structure": {"cell": {"a": 6.58, "b": 9.869, "c": 6.712}, "sites": [["Cu", "4i", 0, 0.3541, 0], ["Ni", "4f", 0.25, 0.25, 0.5], ["Ni", "4k", 0, 0, 0.2537], ["S", "4g", 0.2317, 0, 0], ["S", "4h", 0.2344, 0, 0.5], ["S", "8n", 0, 0.2299, 0.2773]], "relaxed_in": "r²SCAN", "before_relaxation": {"source": "a calculated one, made by putting other elements into a structure from the Materials Project or the Crystallography Open Database and relaxing it with the learned potential PET-OMat", "space_group": "Cmmm", "cell": {"a": 6.643, "b": 9.78, "c": 6.785}, "sites": [["Cu", "4i", 0, 0.3578, 0], ["Ni", "4f", 0.25, 0.25, 0.5], ["Ni", "4k", 0, 0, 0.253], ["S", "4g", 0.2277, 0, 0], ["S", "4h", 0.2292, 0, 0.5], ["S", "8n", 0, 0.2324, 0.2802]]}}, "notes_on_the_results": {"notes": ["Through its 4 S, Cu shares an edge with 1 Cu, and corners with 10 Ni. Through its 6 S, Ni1 shares edges with 6 Ni, and corners with 4 Cu and 2 Ni (Ni–S–Ni 175°). Through its 6 S, Ni2 shares edges with 6 Ni, and corners with 6 Cu.", "The crystal lies 21 meV per atom above another structure of this formula, one built by analogy with a form of CuCo₂S₄, in space group Fd-3m. That structure has a formation energy of −0.431 eV per atom and 15.6 Å³ per atom, and is listed with 14 atoms in its primitive cell. On its own mesh of k-points, that structure's gap is zero in r²SCAN (a full calculation may find another magnetic order, and a gap that differs by about 1 eV).", "The CuS in the mixture lies 8 meV per atom below a measured form, which is in space group P6_3/mmc (COD 9009723).", "The relaxed crystal is itself among the listed phases, one built by analogy with a form of CuPt₂S₄.", "DFT often gives a metal weak moments that the real one lacks, so this one's may not be real.", "It has no gap, as the valence and conduction bands overlap, by at least 0.30 eV."]}, "run_times": {"relaxation_and_ground_state": ["The learned potential PET-OMat, first guess at the structure, which DFT may not use (14 atoms): 9 s on 4 vCPUs (AMD EPYC).", "r²SCAN single point, 18 runs: from 8 s (14 atoms, 144 k-points, light settings) to 4.7 min (56 atoms, 48 k-points, spin-polarised, light settings) on 4 vCPUs, summing to 23 min.", "r²SCAN relaxation, 3 runs (14 atoms, 192 k-points): from 16 s (5 steps) to 2.5 min (spin-polarised, 5 steps) on 4 vCPUs, summing to 3.3 min.", "r²SCAN relaxation (28 atoms, 96 k-points, spin-polarised, 5 steps): 30 s on 16 vCPUs (AMD EPYC).", "r²SCAN single point (28 atoms, 72 k-points, spin-polarised, light settings): 4.2 min on 4 vCPUs (AMD EPYC 9R45).", "r²SCAN single point with band energies, 2 runs (28 atoms, 256 k-points, spin-polarised): 62 s (bands at 102 k-points) and 65 s (bands at 21 k-points) on 16 vCPUs (AMD EPYC).", "r²SCAN single point with band energies (28 atoms, 256 k-points, bands at 20 k-points, spin-polarised): 8.0 min on 4 vCPUs (Intel Xeon Platinum 8259CL).", "Together these used 3.2 vCPU-hours."]}}